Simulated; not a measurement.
{"formula": "LiAgMgCl4", "space_group": "Imma", "property": "electric field gradients and quadrupole couplings", "method": {"name": "r²SCAN", "program": "dft", "known_error": "In our tests on 74 crystals, 83 quadrupole couplings of various elements lay typically 10% from the measured ones, and within 25% four times in five, though small ones can be far off."}, "notes": ["The gradients are for atoms at rest. Vzz is the tensor's principal value of largest size. A coupling is the size of eQVzz/h, for the isotope's tabulated quadrupole moment Q (Stone, IAEA, INDC(NDS)-0833, 2021). A site's number counts its element's sites in the structure's order.", "The remaining notes are on the crystal's structure and ground state.", "r²SCAN puts Cu's and Ag's filled d levels too high, so such a compound's gap is typically 1 to 2 eV too narrow, and can close."], "values": {"sites": {"Li": {"Vzz_1e21_V_per_m2": 0.067, "asymmetry": 0.14, "isotope": "7Li", "quadrupole_coupling_size_MHz": 0.065, "highest_NQR_line_MHz": 0.033}, "Ag": {"Vzz_1e21_V_per_m2": 2.58, "asymmetry": 0.61}, "Mg": {"Vzz_1e21_V_per_m2": -0.74, "asymmetry": 0.6, "isotope": "25Mg", "quadrupole_coupling_size_MHz": 3.55, "highest_NQR_line_MHz": 1.0}, "Cl1": {"Vzz_1e21_V_per_m2": 4.99, "asymmetry": 0.79, "Vzz_axis": "at 37° to its shortest bond (to Mg)", "isotope": "35Cl", "quadrupole_coupling_size_MHz": 9.85, "highest_NQR_line_MHz": 5.41}, "Cl2": {"Vzz_1e21_V_per_m2": -4.31, "asymmetry": 0.5, "Vzz_axis": "at 74° to its shortest bond (to Mg)", "isotope": "35Cl", "quadrupole_coupling_size_MHz": 8.51, "highest_NQR_line_MHz": 4.43}}}, "structure": {"cell": {"a": 7.432, "b": 7.604, "c": 10.914}, "sites": [["Li", "4c", 0.25, 0.25, 0.25], ["Ag", "4e", 0, 0.25, 0.6459], ["Mg", "4a", 0, 0, 0], ["Cl", "8h", 0, 0.0265, 0.2261], ["Cl", "8i", 0.2281, 0.25, 0.0041]], "relaxed_in": "r²SCAN", "starting_structure": "a calculated one from the Alexandria database"}, "ground_state": {"method": "r²SCAN", "program": "dft", "energy_above_hull_meV_per_atom": 14, "magnetic_order": "none"}, "notes_on_the_results": {"notes": ["By Löwdin's projections, Cl1's p orbital along the axis of Vzz holds 1.87 electrons, and the two across it 1.93 each on average; Cl2's p orbital along the axis of Vzz holds 1.94 electrons, and the two across it 1.89 each on average. These counts move charge from anions to cations, so they compare only between sites with like neighbours, and to about 0.03 electron. In our tests an imbalance of under 0.2 electron followed the gradient poorly."]}, "run_times": {"this_property": ["r²SCAN single point with electric field gradients (14 atoms, 5×5×5 k-mesh): 17 s on 4 vCPUs (Intel Xeon).", "r²SCAN single point (14 atoms, 5×5×5 k-mesh): 26 s on 4 vCPUs (Intel Xeon).", "Together these used 2.9 vCPU-minutes."]}}